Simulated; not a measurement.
{"series": "The Al adatom on Al2Sc (C15)", "what_changes": "the face", "about": "These values are gathered from the members' own records, and the series may have further members that aren't given here. A pair of members is compared in the methods that have both. The methods disagree on it if two put it in opposite orders, each by more than any stated margin, and it's otherwise too close to tell if one is within that margin. Signs are counted likewise. A percentage is null where the mean size is within the margin. Agreement between methods doesn't show that they're right.", "quantities": [{"quantity": "its migration barrier in the easiest direction, in eV", "methods_and_checks": ["Plane-wave DFT, on the structures of each member's meta-GGA, which began from a learned potential's search. PBEsol and RPBE are single points. A migration barrier is the highest saddle of the lowest route found on which the defect advances without end, over the lowest form that has the same atoms, which needn't lie on that route. The faces are bare and relaxed, and are ideal cuts unless a note says otherwise. A plane's energy here is the mean of an ideal cut's two sides, so a single face of another plane can be lower. This method missed its lab check. The main method differed from 11 measured barriers of a metal's own adatom, on faces of Al, Cu, Ir, Rh and W, by 22% on average (9 too high), and gave no value for 1 more. Our limit for passing is 20%. Vacancies, formation energies and compounds' faces are unchecked."], "members": [{"member": "(100)"}, {"member": "(110)", "note": "Its cell has 96 sites. The search found other magnetic states, lower by up to 0.13 eV in r²SCAN. Their energies are used, but their structures weren't relaxed again. r²SCAN tends to overstate metals' magnetism. In r²SCAN the Al adatom on (110) forms for under 0.15 eV, so in equilibrium this face wouldn't stay as it was cut.", "r²SCAN": 1.78, "PBEsol": 1.64, "RPBE": 1.55}, {"member": "(111)", "note": "Its cell has 60 sites.", "r²SCAN": 0.93, "PBEsol": 0.92, "RPBE": 0.68}]}]}